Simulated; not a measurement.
{"material": "amorphous SiO₂/largely crystalline HfO₂ with an oxide layer of 50% Ca and 50% V", "family": "dipole layers between amorphous silica and largely crystalline hafnia", "design": {"dopant": "V", "codopant": "Ca", "share": 50}, "added_cations_1e14_per_cm2": {"Ca": 3.63, "V": 3.63}, "method": "Learned potentials made this structure. NEP89 quenched the two films, and PET-MAD relaxed them, and then, with every mass set to 25 u, melted the middle of the stack at 5000 K, held it at 3200 K for 4.5 ps, cooled it to 1400 K in 9 ps and then to 100 K, and relaxed it. r²SCAN at 500 eV (PAW, Γ point, dipole correction) then relaxed it for up to 12 steps, towards 0.12 eV/Å. Atoms tagged 0 stayed where the potentials put them, and those tagged 2 moved as one body. The undoped stacks' and crystalline oxides' values were calculated beforehand in the DFT code, with the same PAW files. A threshold shift is the vacuum step of a blank, which is the same stack with a layer of HfO₂, less this stack's.", "check_against_measurements": "This method missed its check: for six elements, differences between mean shifts were 0.32 V off, where 0.25 was allowed and predicting no change gives 0.44. That supports a large change's direction, and not its size. The other quantities are unchecked. No measured shift was compared for Ca. No measured shift was compared for V.", "limits": "There is no silicon channel, gate metal or fixed charge, and the layer was put at the interface by hand. The potentials have no explicit long-range electrostatics. PET-MAD's energies favour large dipoles more than r²SCAN's do, so it probably exaggerates differences between layers. The slab's free faces can set its gap. The melt's height is fixed by an assumed volume for each oxide, which the added thickness mostly repeats.", "note": "This is one small glass. Its step scatters from glass to glass by 0.6 to 1.2 V, depending on the layer, so only the mean of many is a prediction. A state's shares are as the DFT code divides it among the atoms, and another division would give other shares.", "zero_of_the_shifts": "The blank only adds HfO₂ to HfO₂, which should shift nothing, yet its vacuum step lies 0.26 ± 0.05 V from that of the stack with no layer, for an unknown cause. So the zero of these shifts is unsure by about that much, and those from the blank were mostly more negative than the measured ones.", "threshold_shift_of_all_cells_V": {"mean": -0.454, "standard_error": 0.074, "cells": 126, "mean_from_the_stack_with_no_layer": -0.197}, "r2SCAN": {"vacuum_step_hafnia_less_silica_eV": -0.669, "slab_gap_eV": 2.075, "highest_filled_state_shares": {"O": 0.94, "Si": 0.0, "Hf": 0.06, "V": 0.0, "Ca": 0.0}, "lowest_empty_state_shares": {"O": 0.28, "Si": 0.0, "Hf": 0.02, "V": 0.69, "Ca": 0.0}, "threshold_shift_V": -1.153, "largest_force_left_eV_per_angstrom": 0.12, "dopants": {"Ca": {"effective_coordination_number": 4.95, "oxygen_bond_angstrom": 2.398, "share_of_its_oxygens_on_Si": 0.3, "share_of_its_oxygens_on_Hf": 0.45}, "V": {"effective_coordination_number": 3.71, "oxygen_bond_angstrom": 1.704, "share_of_its_oxygens_on_Si": 0.07, "share_of_its_oxygens_on_Hf": 0.5}}, "Si_O_Si_bridges": 46, "oxygens_on_one_Si": 4, "O_O_bonds": 0}, "structure_from_the_learned_potentials": {"cell_angstrom": [10.5, 10.5, 29.0], "elements": "O O Si O O O O O O Si Si Si Si O O Si O Si O O O Si Si O O Si O O Si O O O O Si O Si Si O O Si O O O O O O O O Si O O O Si O O O O Si Si Si Si O Si Si O O O O O Si O O Hf O O Hf O Hf Hf O O O Hf Hf O O Hf O Hf O Hf O O O Hf O Hf O O O O O Hf O O O O O O O O O O O O O O O O Hf O O Hf Hf O O O Hf O O Hf Hf O O O Hf O O Hf Hf O Hf Hf Hf O O O O O V Ca O O O Ca Ca O O O O V O V V O Ca", "tags": "1100100101001000111011101110101010011110011010010110010101100001001110102121212121212111222222121111122122221112111121111112112222112222122121221111111111111111111111", "positions_angstrom": [[0.005, 3.016, 12.114], [4.442, 8.627, 9.721], [0.344, 5.976, 6.049], [9.718, 9.804, 5.238], [5.636, 2.73, 10.57], [4.152, 6.838, 7.736], [7.251, 0.693, 5.122], [8.662, 4.782, 11.148], [0.529, 8.757, 7.356], [6.708, 9.928, 12.71], [0.458, 9.596, 8.728], [3.5, 6.407, 6.309], [3.495, 5.4, 11.627], [6.832, 5.11, 6.599], [0.654, 3.058, 7.781], [5.507, 4.121, 6.468], [7.106, 9.977, 9.609], [8.203, 9.02, 10.394], [8.121, 5.871, 8.854], [6.113, 8.684, 7.742], [1.696, 2.378, 10.151], [5.208, 4.016, 9.64], [7.687, 5.842, 10.361], [4.323, 5.068, 5.852], [0.494, 8.568, 12.346], [1.448, 9.482, 11.497], [1.942, 5.167, 12.126], [5.189, 3.599, 7.976], [0.541, 2.12, 9.052], [5.562, 2.706, 5.596], [6.654, 0.687, 16.332], [8.28, 10.356, 7.325], [6.071, 0.907, 12.512], [6.818, 10.139, 8.008], [4.544, 0.043, 5.206], [1.334, 2.116, 11.737], [2.497, 4.17, 13.362], [5.578, 8.858, 12.126], [9.561, 9.173, 9.552], [5.759, 1.071, 5.759], [3.595, 9.379, 7.356], [4.065, 6.902, 11.616], [6.191, 5.217, 10.222], [9.48, 6.137, 6.979], [2.496, 2.663, 12.711], [8.721, 3.647, 7.329], [3.735, 7.748, 5.347], [1.547, 9.219, 9.859], [0.486, 8.895, 5.722], [9.635, 2.57, 9.729], [7.782, 7.431, 10.761], [1.92, 6.02, 6.527], [4.563, 8.34, 8.16], [8.038, 2.238, 11.607], [1.916, 9.595, 5.278], [3.793, 4.605, 10.229], [0.292, 7.362, 5.153], [4.228, 8.482, 11.288], [6.477, 2.375, 11.94], [8.717, 0.44, 5.854], [3.476, 9.358, 5.728], [0.119, 4.393, 5.57], [10.071, 3.192, 6.565], [9.216, 3.223, 11.154], [9.642, 1.796, 5.852], [0.574, 0.648, 8.352], [3.047, 9.369, 11.882], [1.022, 0.543, 11.756], [6.443, 3.522, 13.095], [8.234, 5.179, 7.466], [8.134, 9.688, 11.898], [5.866, 0.78, 7.355], [6.593, 5.842, 22.351], [1.247, 5.43, 18.147], [4.844, 6.956, 22.06], [7.894, 6.824, 16.563], [6.591, 4.469, 23.823], [4.878, 4.188, 19.704], [1.345, 3.179, 23.451], [7.007, 9.358, 14.168], [3.094, 4.47, 23.822], [8.374, 0.259, 18.383], [8.344, 8.429, 23.447], [2.949, 1.593, 18.579], [1.346, 9.684, 21.865], [1.293, 2.794, 18.254], [8.25, 4.268, 19.656], [8.749, 5.436, 17.867], [3.092, 5.842, 22.349], [3.093, 9.719, 23.823], [10.094, 0.596, 22.347], [10.094, 4.472, 23.824], [3.094, 2.029, 23.878], [6.594, 7.279, 23.876], [1.381, 9.396, 19.743], [1.345, 4.433, 21.868], [10.165, 6.86, 18.679], [10.009, 3.08, 19.998], [6.58, 8.295, 19.804], [4.786, 2.457, 18.174], [4.344, 9.711, 15.198], [8.342, 4.434, 21.868], [8.344, 3.178, 23.451], [1.287, 7.951, 18.268], [10.094, 2.031, 23.875], [3.093, 7.278, 23.874], [4.844, 1.707, 22.061], [10.094, 7.282, 23.875], [6.179, 3.348, 15.833], [3.314, 8.238, 19.679], [6.592, 3.026, 19.845], [8.342, 9.683, 21.863], [1.123, 1.155, 14.351], [10.195, 0.304, 20.229], [6.49, 0.387, 20.143], [3.137, 0.28, 20.157], [8.343, 6.958, 22.06], [3.018, 5.595, 20.226], [6.576, 5.454, 20.169], [6.719, 1.57, 18.419], [3.504, 7.626, 16.72], [10.107, 8.285, 20.133], [10.028, 1.548, 18.599], [6.593, 0.593, 22.351], [2.786, 1.572, 16.423], [3.08, 3.07, 19.996], [10.093, 9.722, 23.817], [1.345, 8.429, 23.447], [4.843, 9.68, 21.866], [1.345, 1.71, 22.06], [8.322, 9.293, 19.737], [1.292, 4.141, 19.797], [4.845, 4.431, 21.866], [6.594, 2.029, 23.877], [6.594, 9.72, 23.822], [4.844, 8.426, 23.45], [10.064, 5.576, 20.227], [8.343, 1.71, 22.06], [3.093, 0.593, 22.352], [2.94, 6.639, 18.454], [1.343, 6.959, 22.059], [4.985, 9.354, 19.853], [10.093, 5.844, 22.352], [4.845, 3.178, 23.449], [3.051, 7.616, 14.171], [10.366, 1.548, 16.494], [1.398, 9.412, 15.635], [8.651, 3.966, 14.943], [1.331, 0.223, 18.242], [2.954, 8.601, 15.448], [9.65, 8.905, 13.983], [4.956, 10.206, 17.947], [4.061, 4.737, 13.064], [6.395, 8.299, 16.491], [5.459, 7.498, 14.094], [4.003, 3.671, 16.246], [4.33, 5.184, 18.0], [8.354, 2.772, 18.121], [2.069, 4.232, 14.894], [6.692, 5.877, 15.047], [7.031, 4.15, 14.674], [8.628, 8.027, 18.08], [5.699, 9.852, 16.375], [1.308, 0.773, 15.879], [9.324, 7.238, 15.459], [0.1, 3.93, 16.151]]}, "structure_after_r2SCAN": {"cell_angstrom": [10.5, 10.5, 29.0], "elements": "O O Si O O O O O O Si Si Si Si O O Si O Si O O O Si Si O O Si O O Si O O O O Si O Si Si O O Si O O O O O O O O Si O O O Si O O O O Si Si Si Si O Si Si O O O O O Si O O Hf O O Hf O Hf Hf O O O Hf Hf O O Hf O Hf O Hf O O O Hf O Hf O O O O O Hf O O O O O O O O O O O O O O O O Hf O O Hf Hf O O O Hf O O Hf Hf O O O Hf O O Hf Hf O Hf Hf Hf O O O O O V Ca O O O Ca Ca O O O O V O V V O Ca", "tags": "1100100101001000111011101110101010011110011010010110010101100001001110102121212121212111222222121111122122221112111121111112112222112222122121221111111111111111111111", "positions_angstrom": [[-0.095, 2.916, 12.132], [4.398, 8.666, 9.704], [0.344, 5.976, 6.049], [9.718, 9.804, 5.238], [5.564, 2.611, 10.512], [4.152, 6.838, 7.736], [7.251, 0.693, 5.122], [8.608, 4.723, 11.187], [0.529, 8.757, 7.356], [6.631, 9.726, 12.685], [0.458, 9.596, 8.728], [3.5, 6.407, 6.309], [3.352, 5.333, 11.534], [6.832, 5.11, 6.599], [0.654, 3.058, 7.781], [5.507, 4.121, 6.468], [7.106, 9.965, 9.605], [8.191, 8.974, 10.372], [8.119, 5.793, 8.879], [6.113, 8.684, 7.742], [1.625, 2.363, 10.18], [5.177, 3.946, 9.638], [7.653, 5.778, 10.374], [4.323, 5.068, 5.852], [0.379, 8.47, 12.272], [1.364, 9.4, 11.484], [1.796, 5.054, 11.993], [5.189, 3.599, 7.976], [0.502, 2.12, 9.055], [5.562, 2.706, 5.596], [6.067, 0.409, 16.256], [8.28, 10.356, 7.325], [6.008, 0.708, 12.438], [6.818, 10.139, 8.008], [4.544, 0.043, 5.206], [1.244, 2.032, 11.749], [2.345, 4.13, 13.285], [5.484, 8.683, 12.084], [9.548, 9.161, 9.533], [5.759, 1.071, 5.759], [3.595, 9.379, 7.356], [3.868, 6.847, 11.477], [6.159, 5.138, 10.245], [9.48, 6.137, 6.979], [2.415, 2.593, 12.708], [8.721, 3.647, 7.329], [3.735, 7.748, 5.347], [1.529, 9.162, 9.847], [0.486, 8.895, 5.722], [9.577, 2.545, 9.719], [7.762, 7.378, 10.724], [1.92, 6.02, 6.527], [4.563, 8.34, 8.16], [7.939, 2.18, 11.591], [1.916, 9.595, 5.278], [3.744, 4.519, 10.181], [0.292, 7.362, 5.153], [4.12, 8.427, 11.243], [6.365, 2.195, 11.888], [8.717, 0.44, 5.854], [3.476, 9.358, 5.728], [0.119, 4.393, 5.57], [10.071, 3.192, 6.565], [9.132, 3.154, 11.161], [9.642, 1.796, 5.852], [0.574, 0.648, 8.352], [2.958, 9.293, 11.904], [0.952, 0.463, 11.704], [6.163, 3.284, 13.068], [8.234, 5.179, 7.466], [8.08, 9.581, 11.889], [5.866, 0.78, 7.355], [6.094, 5.566, 22.212], [0.748, 5.181, 17.984], [4.345, 6.679, 21.921], [7.487, 6.621, 16.44], [6.092, 4.193, 23.684], [4.402, 3.923, 19.575], [0.846, 2.902, 23.312], [6.922, 9.077, 14.106], [2.596, 4.193, 23.683], [7.899, 0.03, 18.22], [7.845, 8.152, 23.308], [2.479, 1.33, 18.468], [0.847, 9.408, 21.726], [0.832, 2.554, 18.11], [7.774, 4.026, 19.528], [8.209, 5.235, 17.78], [2.593, 5.566, 22.21], [2.594, 9.443, 23.684], [9.595, 0.319, 22.208], [9.594, 4.196, 23.685], [2.595, 1.752, 23.739], [6.095, 7.002, 23.737], [0.896, 9.142, 19.604], [0.846, 4.157, 21.728], [9.676, 6.63, 18.554], [9.54, 2.816, 19.859], [6.1, 8.041, 19.646], [4.321, 2.193, 18.061], [3.951, 9.402, 14.979], [7.843, 4.157, 21.73], [7.845, 2.902, 23.312], [0.801, 7.705, 18.137], [9.595, 1.754, 23.736], [2.594, 7.002, 23.735], [4.345, 1.431, 21.922], [9.595, 7.005, 23.736], [5.878, 3.153, 15.828], [2.836, 7.957, 19.538], [6.122, 2.77, 19.727], [7.843, 9.407, 21.724], [0.77, 1.139, 14.214], [9.696, 0.041, 20.073], [5.997, 0.119, 19.973], [2.637, 0.008, 20.038], [7.844, 6.682, 21.921], [2.502, 5.334, 20.073], [6.073, 5.191, 20.033], [6.279, 1.356, 18.277], [2.99, 7.42, 16.572], [9.614, 8.029, 20.009], [9.563, 1.305, 18.447], [6.094, 0.316, 22.212], [2.357, 1.34, 16.314], [2.596, 2.801, 19.875], [9.594, 9.445, 23.678], [0.846, 8.152, 23.308], [4.344, 9.404, 21.727], [0.846, 1.434, 21.921], [7.834, 9.068, 19.594], [0.812, 3.889, 19.658], [4.346, 4.155, 21.726], [6.095, 1.752, 23.738], [6.095, 9.443, 23.683], [4.345, 8.15, 23.311], [9.582, 5.315, 20.086], [7.844, 1.433, 21.921], [2.594, 0.317, 22.212], [2.448, 6.379, 18.304], [0.844, 6.682, 21.92], [4.495, 9.076, 19.732], [9.594, 5.568, 22.212], [4.346, 2.901, 23.31], [2.623, 7.32, 14.018], [9.934, 1.322, 16.341], [0.961, 9.242, 15.368], [8.343, 3.754, 14.898], [0.86, -0.023, 18.11], [2.498, 8.35, 15.249], [9.425, 8.558, 13.895], [4.285, 9.888, 17.814], [3.898, 4.748, 13.011], [5.886, 8.028, 16.355], [5.122, 7.309, 14.01], [3.669, 3.377, 16.146], [3.847, 4.925, 17.864], [7.89, 2.545, 17.995], [1.856, 4.174, 14.797], [6.362, 5.656, 14.901], [6.728, 3.923, 14.639], [8.171, 7.841, 17.936], [5.128, 9.561, 16.324], [0.88, 0.595, 15.702], [9.018, 6.933, 15.436], [-0.144, 3.757, 16.02]]}, "run_times": ["melt and quench of 2 cells with the learned potential PET-MAD, 64 runs (166 atoms): 2,355 to 5,177 s each on 4 vCPUs (AMD EPYC, Intel Xeon).", "r²SCAN relaxation, 128 runs (166 atoms): 123 to 894 s each on 16 vCPUs (AMD EPYC, Intel Xeon).", "HSE06 single point, 4 runs (166 atoms): 862 to 1,132 s each on 16 vCPUs (Intel Xeon)."]}